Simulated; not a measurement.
{"formula": "KSrHgSb", "space_group": "F-43m", "property": "refractive index and optical absorption", "method": {"name": "r²SCAN+rVV10 by independent particles, moved to HSE06's gap, without excitons, local fields, phonons or spin–orbit coupling", "program": "dft", "known_error": "In our tests on 54 crystals with direct gaps over 1.2 eV, it missed the refractive index measured below the gap by 3% on average, while Abbe numbers were about a quarter too high, and absorption near the edge was often only half the measured."}, "notes": ["If p, d or f levels of Hg and Sb form a band edge, spin–orbit coupling mixes them, which can brighten a weak or forbidden transition, though not one that parity forbids.", "The onsets share the error of HSE06's gap. In our tests on 150 semiconductors to which it gave 1 to 4 eV, HSE06 missed the measured gap by 0.3 eV on average, and was up to about 1 eV too narrow in ionic ones.", "The remaining notes are on the crystal's structure and ground state.", "The gap in r²SCAN+rVV10 is typically 20 to 30% too narrow, by our tests.", "With spin–orbit coupling a gap in r²SCAN+rVV10 is usually too narrow, so it needn't be nearer the real one than the gap without."], "caution": "Some of these results are doubtful; see the notes after them.", "values": {"refractive_index_at_long_wavelengths": 3.85, "electronic_permittivity": 14.9, "refractive_index_at_589_nm": 4.85, "abbe_number": null, "onset_of_direct_absorption_at_1_per_μm_eV": 1.45, "onset_above_band_gap_eV": 0.08, "onset_of_direct_absorption_at_10_per_μm_eV": 1.53, "direct_absorption_at_589_nm_per_μm": 69, "efficiency_of_an_ideal_solar_cell_0.5_μm_thick_by_direct_absorption_percent": 30.9}, "structure": {"cell": {"a": 8.031}, "sites": [["K", "4a", 0, 0, 0], ["Sr", "4b", 0.5, 0.5, 0.5], ["Hg", "4c", 0.25, 0.25, 0.25], ["Sb", "4d", 0.75, 0.75, 0.75]], "relaxed_in": "r²SCAN+rVV10", "starting_structure": "a calculated one from the Alexandria database"}, "ground_state": {"method": "r²SCAN+rVV10", "program": "dft", "energy_above_hull_meV_per_atom": 11, "magnetic_order": "none"}, "notes_on_the_results": {"notes": ["Every transition is moved up by 0.07 eV, which makes the least direct gap 1.38 eV, as in HSE06. That is also its band gap, to within 0.02 eV.", "The transition across r²SCAN+rVV10's least direct gap, at L, is weak: its Kane energy 2|p|²/m is 0.09 eV, as a mean over polarisations. The first transition at that point whose mean Kane energy is 1 eV or more lies 0.13 eV higher.", "Up to 8 eV, the mean ε₂, smoothed by 0.1 eV, has peaks of 34 at 1.7 eV, 31 at 2.2 eV and 7.5 at 6.5 eV.", "Light of 589 nm lies above the direct gap, so the index there is the real part of a complex one, which we haven't tested and which can change fast with the wavelength. The index doesn't rise from 656 nm to 486, where it is 4.09 and 2.15, so it has no Abbe number.", "Sunlight (AM1.5G) offers 33.9 mA/cm² above the band gap of 1.37 eV, of which a film 500 nm thick on a mirror, with no reflection at its front, absorbs 31.2. With only the radiative loss of a perfect absorber with that gap, a film's efficiency would be 30.9%.", "Spin–orbit coupling, which is left out, narrows the least direct gap by 0.37 eV, and may move the onsets by as much. A solar cell's efficiency could be far from this one."]}, "run_times": {"this_property": ["HSE06 single point with band energies (4 atoms, 5×5×5 k-mesh, bands at 5 k-points): 18 s on 16 vCPUs (Intel Xeon).", "r²SCAN+rVV10 single point with independent-particle optics (4 atoms, 5×5×5 k-mesh, 56 bands, k·p interpolation between the k-points): 32 s on 4 vCPUs (Intel Xeon).", "r²SCAN+rVV10 single point with independent-particle optics (4 atoms, 5×5×5 k-mesh, 1 k-point for the optics, 13 empty bands): 14 s on 4 vCPUs (Intel Xeon).", "Together these used 7.9 vCPU-minutes."]}}